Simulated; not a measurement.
{"material": "Y₂C on SiGe(110)", "family": "metallic compounds on silicon and germanium", "design": {"semiconductor": "SiGe", "face": "(110)", "contact": "Y2C"}, "name": "Y₂C on SiGe(110)", "semiconductor": "SiGe", "semiconductor_face": "(110)", "contact": "Y2C", "contact_structure": "relaxed from COD 1531888", "contact_space_group": "R-3m", "spin": "none, so any magnetic order is left out", "terminating_element": null, "segregated_element": null, "method": "Periodic cells of alternating semiconductor and contact, each with two interfaces and its own orientation of the contact, which takes the strain. The learned potential PET-MAD chose each cell's endings and arrangement. Our DFT code then relaxed all but the semiconductor's middle in r²SCAN (PAW, 480 eV). A barrier joins r²SCAN's Fermi level to the bulk's HSE06 band edges through the electrostatic potential in that middle, with spin–orbit coupling in the valence edge. It and the interface energy are means of the cell's two interfaces. The interface energy is against the bulk semiconductor and the strained contact, whose strain energy is the learned potential's, at the chemical potentials given, which are in the middle of any range that is left free, and against the pure element for any added atoms. That with no reservoir has each cell at the potentials that favour it least, of those that the two crystals allow. A relaxation has settled once its forces are under 0.12 eV/Å and the next step promises under 0.03 eV, or once they are under 0.35 eV/Å and two steps have gained under 0.03 eV.", "check_against_measurements": {"summary": "This method failed its comparison with measurements on such contacts. Against published barriers of 12 compound contacts on Si and Ge, half of them sputtered nitrides and most with one reading, it was 0.30 eV off (root mean square). The difference between two contacts was 0.36 eV off, which is worse than the 0.26 eV of predicting none, and had the right sign in only 7 of 18 pairs that differ by 0.2 eV or more. Three of the nitrides, including the worst miss, had an amorphous layer at the interface, which the calculation lacks, but it fails without them too. SiGe and interface energies are unchecked. So these values are this method's, and aren't known to be a real contact's.", "properties": {}}, "notes": ["every interface is clean and at 0 K; the search lets the outer 3 to 4 Å of each crystal mix, which for a reactive metal can take up most or all of the contact, as that may be only 11 Å thick", "the search is short and can miss the lowest arrangement, and the barriers have no image lowering or band bending", "the k-mesh is shifted to leave out the zone's centre, so states at a band's very edge aren't sampled; a negative barrier means that the Fermi level lies in the band, and its size is rough", "VASP supplied the band edges' small steps from the k-mesh to the true extrema, and the spin–orbit shift", "SiGe is an ordered crystal, which stands for the alloy with equal parts"], "caution": "Some of these results are doubtful; see the notes after them.", "electron_barrier_eV": 0.6, "hole_barrier_eV": 0.43, "hse06_band_gap_eV": 1.03, "interface_energy_J_per_m2": -0.32, "interface_energy_with_no_reservoir_J_per_m2": -0.3, "values_are": "means over the cells", "cells_without_a_result": 0, "barrier_standard_error_eV": 0.16, "barrier_standard_error_is": "from the difference between a cell's two interfaces", "chemical_potentials_against_the_elements_eV": {"Si": 0.01, "Ge": 0.01, "Y": -0.35, "C": -0.71}, "cells": [{"contact_face": "(0001)", "contact_strains_percent": [2.6, -6.5], "area_angstrom2": 108.7, "formula": "C30Ge65Si65Y61", "electron_barrier_eV": 0.52, "hole_barrier_eV": 0.52, "interface_energy_J_per_m2": -0.46, "rough_electron_barriers_at_the_semiconductors_upper_and_lower_faces_from_the_field_in_its_middle_eV": [0.73, 0.3], "k_mesh": [4, 2, 1], "largest_force_eV_per_angstrom": 0.116, "relaxation_settled": true, "thickest_mixed_layer_angstrom": 1.4, "contact_atoms": 91, "contact_atoms_over_3.6_angstrom_from_the_semiconductors": 70, "structure_from_the_learned_potential": {"lattice_angstrom": [[3.921, 5.545, 0.0], [-11.762, 11.089, 0.0], [6.342, -2.053, 43.696]], "species": ["Y", "Y", "Y", "Y", "Y", "Y", "Y", "Y", "Y", "Y", "C", "C", "C", "C", "C", "C", "C", "C", "C", "C", "Y", "Y", "Y", "Y", "Y", "Y", "Y", "Y", "Y", "Y", "Ge", "Si", "Si", "Si", "Ge", "Ge", "Si", "Si", "Ge", "Ge", "Y", "Ge", "Ge", "Si", "Ge", "Si", "Si", "Si", "Ge", "Si", "Ge", "Si", "Si", "Si", "Ge", "Si", "Ge", "Ge", "Ge", "Ge", "Si", "Si", "Si", "Si", "Si", "Si", "Ge", "Ge", "Ge", "Ge", "Ge", "Si", "Si", "Si", "Si", "Si", "Ge", "Ge", "Ge", "Ge", "Ge", "Si", "Si", "Si", "Si", "Si", "Ge", "Ge", "Ge", "Ge", "Ge", "Si", "Si", "Si", "Si", "Si", "Ge", "Ge", "Ge", "Ge", "Ge", "Si", "Si", "Si", "Si", "Si", "Ge", "Ge", "Ge", "Ge", "Ge", "Si", "Si", "Si", "Si", "Si", "Ge", "Ge", "Ge", "Ge", "Ge", "Si", "Si", "Si", "Si", "Si", "Ge", "Ge", "Ge", "Ge", "Ge", "Ge", "Ge", "Ge", "Ge", "Ge", "Si", "Si", "Si", "Si", "Si", "Si", "Si", "Si", "Ge", "Ge", "Ge", "Ge", "Si", "Ge", "Si", "Ge", "Ge", "Ge", "Si", "Si", "Si", "Si", "Ge", "Si", "Ge", "Y", "Y", "Y", "Y", "Y", "Y", "Y", "Y", "Y", "Y", "C", "C", "C", "C", "C", "C", "C", "C", "C", "C", "Y", "Y", "Y", "Y", "Y", "Y", "Y", "Y", "Y", "Y", "Y", "Y", "Y", "Y", "Y", "Y", "Y", "Y", "Y", "Y", "C", "C", "C", "C", "C", "C", "C", "C", "C", "C", "Y", "Y", "Y", "Y", "Y", "Y", "Y", "Y", "Y", "Y"], "cartesian_positions_angstrom": [[-6.646, 11.342, -17.004], [-5.15, 7.849, -17.003], [-3.18, 10.646, -16.994], [-8.598, 8.539, -16.991], [-10.185, 11.926, -16.967], [-1.629, 7.272, -16.953], [-3.583, 4.508, -16.94], [-8.186, 14.71, -16.937], [-0.029, 4.079, -16.907], [1.952, 6.832, -16.881], [-8.512, 10.617, -15.738], [-5.069, 9.934, -15.707], [-1.554, 9.318, -15.672], [1.677, 2.897, -15.64], [-6.502, 13.38, -15.641], [-3.511, 6.502, -15.635], [-6.997, 7.123, -15.642], [0.07, 6.078, -15.574], [-1.882, 3.328, -15.567], [3.699, 5.617, -15.56], [-3.418, 8.514, -14.33], [-8.396, 12.698, -14.311], [-6.825, 9.18, -14.308], [-4.896, 11.943, -14.235], [-10.195, 9.859, -14.22], [0.15, 8.054, -14.212], [-5.349, 5.743, -14.215], [-0.121, 2.073, -14.166], [1.854, 4.834, -14.153], [-1.792, 5.298, -14.15], [-7.613, 11.024, -12.212], [-5.397, 7.89, -12.092], [-6.434, 13.292, -11.981], [-1.847, 8.292, -11.898], [-3.839, 9.88, -11.911], [-3.803, 4.238, -11.875], [-1.957, 2.602, -11.854], [1.81, 2.659, -11.858], [-0.087, 4.192, -11.865], [-7.999, 15.203, -11.84], [-7.831, 8.586, -10.813], [-5.7, 6.815, -9.879], [-1.904, 6.969, -9.864], [-0.017, 5.498, -9.856], [1.95, 6.874, -9.813], [-3.887, 11.044, -9.849], [-3.764, 5.448, -9.832], [-7.883, 16.542, -9.832], [-9.965, 12.544, -9.782], [-7.955, 11.269, -9.776], [-5.925, 12.433, -9.672], [-5.833, 8.304, -7.93], [-1.947, 2.718, -7.846], [-1.927, 8.302, -7.871], [-7.821, 9.717, -7.858], [1.901, 2.792, -7.812], [-0.039, 4.175, -7.843], [-3.874, 9.704, -7.853], [-7.875, 15.238, -7.831], [-3.876, 4.125, -7.835], [-5.877, 13.906, -7.792], [-7.827, 11.106, -5.888], [-3.914, 5.544, -5.894], [-3.903, 11.087, -5.889], [-11.772, 11.08, -5.874], [-0.016, 5.549, -5.879], [-5.855, 12.474, -5.87], [-1.961, 6.942, -5.886], [-5.872, 6.945, -5.914], [-9.813, 12.468, -5.881], [1.957, 6.917, -5.869], [-5.881, 13.861, -3.921], [-1.96, 8.317, -3.921], [-5.881, 8.317, -3.921], [-9.802, 13.861, -3.921], [-1.96, 2.772, -3.921], [-7.841, 9.703, -3.921], [-3.921, 4.158, -3.921], [-3.921, 9.703, -3.921], [-7.841, 15.248, -3.921], [0.0, 4.158, -3.921], [-7.841, 11.089, -1.96], [-3.921, 5.545, -1.96], [-3.921, 11.089, -1.96], [0.0, 0.0, -1.96], [0.0, 5.545, -1.96], [-5.881, 12.475, -1.96], [-1.96, 6.931, -1.96], [-5.881, 6.931, -1.96], [-9.802, 12.475, -1.96], [1.96, 6.931, -1.96], [-5.881, 13.861, 0.0], [-1.96, 8.317, 0.0], [-5.881, 8.317, 0.0], [-9.802, 13.861, 0.0], [-1.96, 2.772, 0.0], [-7.841, 9.703, 0.0], [-3.921, 4.158, 0.0], [-3.921, 9.703, 0.0], [-7.841, 15.248, 0.0], [0.0, 4.158, 0.0], [-7.841, 11.089, 1.96], [-3.921, 5.545, 1.96], [-3.921, 11.089, 1.96], [-11.762, 11.089, 1.96], [0.0, 5.545, 1.96], [-5.881, 12.475, 1.96], [-1.96, 6.931, 1.96], [-5.881, 6.931, 1.96], [-9.802, 12.475, 1.96], [1.96, 6.931, 1.96], [-5.881, 13.861, 3.921], [-1.96, 8.317, 3.921], [-5.881, 8.317, 3.921], [1.96, 2.772, 3.921], [-1.96, 2.772, 3.921], [-7.841, 9.703, 3.921], [-3.921, 4.158, 3.921], [-3.921, 9.703, 3.921], [-7.841, 15.248, 3.921], [0.0, 4.158, 3.921], [-7.854, 11.082, 5.892], [-3.912, 5.554, 5.875], [-3.919, 11.1, 5.876], [-11.776, 11.068, 5.902], [-0.0, 5.538, 5.887], [-5.89, 12.473, 5.885], [-1.95, 6.937, 5.883], [-5.874, 6.939, 5.882], [-9.818, 12.464, 5.884], [1.959, 6.927, 5.886], [-3.902, 9.72, 7.835], [-3.9, 4.178, 7.837], [-0.009, 4.154, 7.852], [-7.857, 9.691, 7.857], [-7.874, 15.216, 7.873], [-5.872, 8.339, 7.836], [-1.942, 8.337, 7.837], [-5.901, 13.842, 7.86], [-1.963, 2.759, 7.857], [-9.834, 13.823, 7.864], [-3.898, 5.591, 9.782], [-3.88, 11.105, 9.799], [-0.022, 5.535, 9.82], [-5.853, 6.984, 9.803], [-5.886, 12.43, 9.805], [-1.938, 6.987, 9.817], [-9.86, 12.406, 9.817], [-7.87, 11.044, 9.848], [1.942, 6.919, 9.83], [-7.9, 16.548, 9.877], [-3.873, 4.337, 11.797], [-3.845, 9.869, 11.821], [-0.036, 4.237, 11.829], [-1.884, 8.366, 11.823], [-2.001, 2.728, 11.83], [-5.772, 8.298, 11.834], [-9.92, 13.656, 11.854], [-7.859, 9.788, 11.876], [-5.862, 13.627, 11.871], [-7.935, 15.225, 11.893], [-0.084, 7.381, 14.074], [-1.753, 10.667, 14.102], [-0.382, 1.351, 14.12], [-2.007, 4.612, 14.132], [-3.724, 7.875, 14.134], [-5.264, 11.244, 14.216], [-8.648, 11.89, 14.242], [1.64, 4.113, 14.247], [-7.216, 8.424, 14.328], [-6.635, 14.636, 14.404], [-3.894, 3.812, 15.496], [-1.916, 6.591, 15.525], [-3.55, 9.883, 15.548], [1.688, 6.138, 15.542], [-0.278, 3.333, 15.558], [-10.472, 11.166, 15.618], [-5.492, 7.088, 15.611], [-7.034, 10.493, 15.645], [-8.494, 13.883, 15.685], [-5.05, 13.222, 15.752], [-1.823, 8.613, 16.829], [-2.175, 2.608, 16.842], [-3.774, 5.825, 16.85], [-0.198, 5.382, 16.86], [-5.354, 9.126, 16.94], [1.359, 2.084, 16.95], [-3.395, 11.866, 16.964], [3.34, 4.878, 16.968], [-6.911, 12.506, 17.039], [-8.842, 9.767, 17.046], [-2.758, 10.236, 20.455], [-4.72, 7.465, 20.458], [-4.324, 13.559, 20.494], [-6.285, 10.784, 20.493], [-9.801, 11.339, 20.484], [2.354, 6.35, 20.44], [-7.842, 14.112, 20.488], [0.395, 3.579, 20.441], [-3.143, 4.14, 20.422], [-1.183, 6.911, 20.424], [-6.558, 6.714, 21.846], [-4.597, 9.485, 21.844], [-8.128, 10.039, 21.874], [-6.17, 12.812, 21.871], [-9.698, 13.37, 21.846], [-1.465, 2.838, 21.796], [-7.74, 16.143, 21.844], [0.496, 5.61, 21.798], [-3.031, 6.164, 21.799], [-1.07, 8.936, 21.797], [-2.904, 8.181, 23.188], [-4.865, 5.41, 23.188], [-4.476, 11.505, 23.223], [-6.435, 8.733, 23.23], [-6.058, 14.837, 23.233], [2.17, 4.308, 23.201], [-8.017, 12.062, 23.238], [0.209, 1.534, 23.198], [0.613, 7.632, 23.168], [-1.347, 4.86, 23.172]]}, "structure_relaxed_in_r2scan": {"lattice_angstrom": [[3.921, 5.545, 0.0], [-11.762, 11.089, 0.0], [5.548, -2.408, 43.614]], "species": ["Y", "Y", "Y", "Y", "Y", "Y", "Y", "Y", "Y", "Y", "C", "C", "C", "C", "C", "C", "C", "C", "C", "C", "Y", "Y", "Y", "Y", "Y", "Y", "Y", "Y", "Y", "Y", "Ge", "Si", "Si", "Si", "Ge", "Ge", "Si", "Si", "Ge", "Ge", "Y", "Ge", "Ge", "Si", "Ge", "Si", "Si", "Si", "Ge", "Si", "Ge", "Si", "Si", "Si", "Ge", "Si", "Ge", "Ge", "Ge", "Ge", "Si", "Si", "Si", "Si", "Si", "Si", "Ge", "Ge", "Ge", "Ge", "Ge", "Si", "Si", "Si", "Si", "Si", "Ge", "Ge", "Ge", "Ge", "Ge", "Si", "Si", "Si", "Si", "Si", "Ge", "Ge", "Ge", "Ge", "Ge", "Si", "Si", "Si", "Si", "Si", "Ge", "Ge", "Ge", "Ge", "Ge", "Si", "Si", "Si", "Si", "Si", "Ge", "Ge", "Ge", "Ge", "Ge", "Si", "Si", "Si", "Si", "Si", "Ge", "Ge", "Ge", "Ge", "Ge", "Si", "Si", "Si", "Si", "Si", "Ge", "Ge", "Ge", "Ge", "Ge", "Ge", "Ge", "Ge", "Ge", "Ge", "Si", "Si", "Si", "Si", "Si", "Si", "Si", "Si", "Ge", "Ge", "Ge", "Ge", "Si", "Ge", "Si", "Ge", "Ge", "Ge", "Si", "Si", "Si", "Si", "Ge", "Si", "Ge", "Y", "Y", "Y", "Y", "Y", "Y", "Y", "Y", "Y", "Y", "C", "C", "C", "C", "C", "C", "C", "C", "C", "C", "Y", "Y", "Y", "Y", "Y", "Y", "Y", "Y", "Y", "Y", "Y", "Y", "Y", "Y", "Y", "Y", "Y", "Y", "Y", "Y", "C", "C", "C", "C", "C", "C", "C", "C", "C", "C", "Y", "Y", "Y", "Y", "Y", "Y", "Y", "Y", "Y", "Y"], "cartesian_positions_angstrom": [[-6.647, 11.307, -16.981], [-5.141, 7.88, -17.006], [-3.161, 10.669, -16.99], [-8.607, 8.523, -16.981], [-10.195, 11.872, -16.926], [-1.597, 7.286, -16.942], [-3.55, 4.529, -16.923], [-8.2, 14.66, -16.912], [-0.018, 4.054, -16.865], [1.959, 6.814, -16.847], [-8.516, 10.598, -15.704], [-5.034, 9.946, -15.698], [-1.518, 9.338, -15.66], [1.683, 2.866, -15.611], [-6.507, 13.356, -15.629], [-3.492, 6.545, -15.614], [-6.979, 7.145, -15.633], [0.08, 6.084, -15.537], [-1.872, 3.342, -15.542], [3.675, 5.601, -15.537], [-3.373, 8.564, -14.35], [-8.383, 12.658, -14.281], [-6.801, 9.208, -14.301], [-4.881, 11.974, -14.239], [-10.204, 9.806, -14.199], [0.164, 8.061, -14.207], [-5.33, 5.803, -14.219], [-0.116, 2.026, -14.126], [1.832, 4.79, -14.133], [-1.796, 5.301, -14.116], [-7.64, 10.987, -12.159], [-5.383, 7.895, -12.077], [-6.456, 13.296, -11.994], [-1.855, 8.264, -11.887], [-3.846, 9.894, -11.908], [-3.838, 4.243, -11.863], [-1.975, 2.613, -11.832], [1.809, 2.656, -11.836], [-0.093, 4.195, -11.833], [-8.012, 15.237, -11.821], [-7.837, 8.525, -10.8], [-5.699, 6.818, -9.852], [-1.927, 6.975, -9.846], [-0.033, 5.507, -9.823], [1.927, 6.887, -9.799], [-3.886, 11.045, -9.832], [-3.773, 5.44, -9.814], [-7.902, 16.557, -9.804], [-9.974, 12.548, -9.763], [-7.968, 11.268, -9.761], [-5.941, 12.428, -9.673], [-5.843, 8.302, -7.909], [-1.956, 2.719, -7.829], [-1.934, 8.304, -7.855], [-7.837, 9.71, -7.858], [1.887, 2.795, -7.799], [-0.052, 4.18, -7.826], [-3.885, 9.705, -7.842], [-7.888, 15.238, -7.821], [-3.884, 4.126, -7.822], [-5.895, 13.903, -7.791], [-7.842, 11.109, -5.885], [-3.914, 5.54, -5.888], [-3.914, 11.085, -5.885], [-11.778, 11.076, -5.868], [-0.021, 5.548, -5.869], [-5.863, 12.473, -5.872], [-1.966, 6.945, -5.88], [-5.877, 6.938, -5.904], [-9.824, 12.472, -5.877], [1.953, 6.918, -5.863], [-5.881, 13.861, -3.921], [-1.96, 8.317, -3.921], [-5.881, 8.317, -3.921], [-9.802, 13.861, -3.921], [-1.96, 2.772, -3.921], [-7.841, 9.703, -3.921], [-3.921, 4.158, -3.921], [-3.921, 9.703, -3.921], [-7.841, 15.248, -3.921], [0.0, 4.158, -3.921], [-7.841, 11.089, -1.96], [-3.921, 5.545, -1.96], [-3.921, 11.089, -1.96], [0.0, 0.0, -1.96], [0.0, 5.545, -1.96], [-5.881, 12.475, -1.96], [-1.96, 6.931, -1.96], [-5.881, 6.931, -1.96], [-9.802, 12.475, -1.96], [1.96, 6.931, -1.96], [-5.881, 13.861, 0.0], [-1.96, 8.317, 0.0], [-5.881, 8.317, 0.0], [-9.802, 13.861, 0.0], [-1.96, 2.772, 0.0], [-7.841, 9.703, 0.0], [-3.921, 4.158, 0.0], [-3.921, 9.703, 0.0], [-7.841, 15.248, 0.0], [0.0, 4.158, 0.0], [-7.841, 11.089, 1.96], [-3.921, 5.545, 1.96], [-3.921, 11.089, 1.96], [-11.762, 11.089, 1.96], [0.0, 5.545, 1.96], [-5.881, 12.475, 1.96], [-1.96, 6.931, 1.96], [-5.881, 6.931, 1.96], [-9.802, 12.475, 1.96], [1.96, 6.931, 1.96], [-5.881, 13.861, 3.921], [-1.96, 8.317, 3.921], [-5.881, 8.317, 3.921], [1.96, 2.772, 3.921], [-1.96, 2.772, 3.921], [-7.841, 9.703, 3.921], [-3.921, 4.158, 3.921], [-3.921, 9.703, 3.921], [-7.841, 15.248, 3.921], [0.0, 4.158, 3.921], [-7.834, 11.08, 5.891], [-3.901, 5.551, 5.873], [-3.906, 11.094, 5.879], [-11.754, 11.073, 5.892], [0.017, 5.542, 5.878], [-5.872, 12.475, 5.883], [-1.938, 6.936, 5.877], [-5.863, 6.939, 5.882], [-9.794, 12.467, 5.88], [1.978, 6.93, 5.88], [-3.881, 9.715, 7.838], [-3.875, 4.169, 7.827], [0.031, 4.156, 7.832], [-7.825, 9.692, 7.854], [-7.832, 15.223, 7.853], [-5.846, 8.331, 7.837], [-1.919, 8.333, 7.826], [-5.864, 13.845, 7.853], [-1.926, 2.768, 7.841], [-9.79, 13.831, 7.851], [-3.853, 5.574, 9.769], [-3.854, 11.106, 9.797], [0.044, 5.545, 9.785], [-5.814, 6.961, 9.798], [-5.852, 12.448, 9.809], [-1.893, 6.964, 9.785], [-9.794, 12.427, 9.81], [-7.815, 11.05, 9.839], [2.006, 6.929, 9.806], [-7.83, 16.571, 9.839], [-3.821, 4.309, 11.79], [-3.798, 9.857, 11.831], [0.04, 4.285, 11.813], [-1.839, 8.326, 11.788], [-1.908, 2.756, 11.802], [-5.726, 8.242, 11.838], [-9.836, 13.714, 11.836], [-7.811, 9.803, 11.89], [-5.826, 13.673, 11.867], [-7.873, 15.302, 11.886], [0.058, 7.568, 14.034], [-1.617, 10.877, 14.088], [-0.248, 1.498, 14.059], [-1.892, 4.789, 14.083], [-3.556, 8.069, 14.17], [-5.1, 11.424, 14.223], [-8.509, 12.018, 14.194], [1.756, 4.25, 14.204], [-7.034, 8.608, 14.367], [-6.498, 14.765, 14.375], [-3.726, 3.959, 15.487], [-1.744, 6.732, 15.508], [-3.356, 10.065, 15.564], [1.865, 6.248, 15.513], [-0.126, 3.455, 15.516], [-10.258, 11.281, 15.598], [-5.288, 7.261, 15.633], [-6.821, 10.657, 15.644], [-8.336, 14.024, 15.634], [-4.863, 13.398, 15.737], [-1.632, 8.794, 16.813], [-2.012, 2.759, 16.79], [-3.575, 5.996, 16.838], [-0.026, 5.528, 16.81], [-5.149, 9.326, 16.958], [1.515, 2.229, 16.892], [-3.194, 12.065, 16.964], [3.5, 5.019, 16.916], [-6.747, 12.68, 17.011], [-8.683, 9.942, 17.035], [-3.031, 10.134, 20.41], [-4.992, 7.363, 20.412], [-4.586, 13.457, 20.447], [-6.544, 10.684, 20.443], [-10.052, 11.249, 20.41], [2.08, 6.248, 20.365], [-8.092, 14.022, 20.413], [0.12, 3.478, 20.364], [-3.425, 4.034, 20.358], [-1.464, 6.807, 20.358], [-6.816, 6.614, 21.788], [-4.856, 9.387, 21.784], [-8.386, 9.948, 21.799], [-6.422, 12.719, 21.807], [-9.948, 13.28, 21.756], [-1.721, 2.73, 21.713], [-7.988, 16.051, 21.756], [0.237, 5.506, 21.71], [-3.289, 6.057, 21.727], [-1.328, 8.829, 21.728], [-3.151, 8.084, 23.114], [-5.112, 5.312, 23.116], [-4.722, 11.417, 23.159], [-6.684, 8.646, 23.158], [-6.306, 14.762, 23.154], [1.922, 4.226, 23.104], [-8.265, 11.988, 23.153], [-0.038, 1.454, 23.105], [0.36, 7.536, 23.08], [-1.6, 4.763, 23.077]]}}, {"contact_face": "(0001)", "contact_strains_percent": [2.6, -6.5], "area_angstrom2": 108.7, "formula": "C30Ge65Si65Y61", "electron_barrier_eV": 0.68, "hole_barrier_eV": 0.35, "interface_energy_J_per_m2": -0.19, "rough_electron_barriers_at_the_semiconductors_upper_and_lower_faces_from_the_field_in_its_middle_eV": [0.92, 0.45], "k_mesh": [4, 2, 1], "largest_force_eV_per_angstrom": 0.154, "relaxation_settled": true, "thickest_mixed_layer_angstrom": 1.2, "contact_atoms": 91, "contact_atoms_over_3.6_angstrom_from_the_semiconductors": 70, "structure_from_the_learned_potential": {"lattice_angstrom": [[-7.841, 5.545, 0.0], [-3.921, -11.089, 0.0], [1.356, -2.356, 43.784]], "species": ["Y", "Y", "Y", "Y", "Y", "Y", "Y", "Y", "Y", "Y", "C", "C", "C", "C", "C", "C", "C", "C", "C", "C", "Y", "Y", "Y", "Y", "Y", "Y", "Y", "Y", "Y", "Y", "Si", "Si", "Ge", "Si", "Ge", "Si", "Ge", "Ge", "Si", "Ge", "Y", "Ge", "Si", "Si", "Ge", "Ge", "Si", "Ge", "Ge", "Si", "Si", "Si", "Si", "Ge", "Ge", "Si", "Si", "Ge", "Ge", "Si", "Ge", "Si", "Si", "Si", "Si", "Si", "Ge", "Ge", "Ge", "Ge", "Ge", "Si", "Si", "Si", "Si", "Si", "Ge", "Ge", "Ge", "Ge", "Ge", "Si", "Si", "Si", "Si", "Si", "Ge", "Ge", "Ge", "Ge", "Ge", "Si", "Si", "Si", "Si", "Si", "Ge", "Ge", "Ge", "Ge", "Ge", "Si", "Si", "Si", "Si", "Si", "Ge", "Ge", "Ge", "Ge", "Ge", "Si", "Si", "Si", "Si", "Si", "Ge", "Ge", "Ge", "Ge", "Ge", "Si", "Si", "Si", "Si", "Si", "Ge", "Ge", "Ge", "Ge", "Ge", "Ge", "Ge", "Si", "Ge", "Si", "Si", "Ge", "Ge", "Si", "Si", "Si", "Ge", "Ge", "Si", "Ge", "Si", "Si", "Ge", "Si", "Ge", "Ge", "Si", "Ge", "Si", "Ge", "Si", "Si", "Ge", "Si", "Ge", "Y", "Y", "Y", "Y", "Y", "Y", "Y", "Y", "Y", "Y", "C", "C", "C", "C", "C", "C", "C", "C", "C", "C", "Y", "Y", "Y", "Y", "Y", "Y", "Y", "Y", "Y", "Y", "Y", "Y", "Y", "Y", "Y", "Y", "Y", "Y", "Y", "Y", "C", "C", "C", "C", "C", "C", "C", "C", "C", "C", "Y", "Y", "Y", "Y", "Y", "Y", "Y", "Y", "Y", "Y"], "cartesian_positions_angstrom": [[-8.576, -3.851, -17.058], [-4.304, -8.307, -17.041], [-9.351, -0.513, -17.024], [-5.006, -4.932, -17.022], [-5.812, -1.608, -17.001], [-7.79, -7.147, -16.993], [-3.125, 0.592, -16.969], [-6.624, 1.74, -16.956], [-7.413, 5.052, -16.959], [-2.275, -2.72, -16.951], [-6.48, -3.497, -15.763], [-10.061, -2.44, -15.733], [-7.299, -0.179, -15.69], [-9.225, -5.685, -15.685], [-5.704, -6.832, -15.681], [-3.765, -1.307, -15.648], [-2.937, -4.634, -15.648], [-4.99, -10.13, -15.643], [-4.548, 2.052, -15.63], [-8.064, 3.18, -15.609], [-3.602, -6.536, -14.386], [-7.976, -2.1, -14.344], [-7.06, -5.256, -14.302], [-6.422, -8.64, -14.27], [-5.274, 0.182, -14.24], [-5.898, 3.595, -14.248], [-10.706, -4.263, -14.242], [-8.678, 1.282, -14.23], [-1.707, -0.889, -14.227], [-4.343, -3.167, -14.219], [-8.575, -4.004, -12.095], [-4.592, -8.618, -11.969], [-7.584, -0.488, -11.99], [-6.31, 1.909, -11.979], [-5.119, -6.183, -11.965], [-2.148, -2.808, -11.933], [-7.785, 3.947, -11.923], [-3.967, -1.212, -11.918], [-6.299, -2.658, -11.894], [-7.753, -6.45, -11.796], [-10.113, -1.71, -10.925], [-5.691, -9.734, -10.012], [-3.838, 0.015, -9.898], [-7.812, 5.29, -9.898], [-2.068, -4.044, -9.853], [-9.758, -4.422, -9.824], [-4.173, -5.322, -9.828], [-5.812, 1.365, -9.713], [-6.051, -3.87, -9.731], [-7.883, 0.142, -9.698], [-7.733, -5.596, -9.592], [-5.81, -8.431, -7.936], [-9.846, -2.791, -7.945], [-3.975, -6.897, -7.937], [-3.875, -1.291, -7.855], [-2.003, -2.769, -7.824], [-5.842, 2.776, -7.808], [-7.916, -1.359, -7.817], [-7.836, 4.093, -7.838], [-5.884, -2.609, -7.765], [-7.744, -7.042, -7.741], [-3.895, 0.026, -5.866], [-7.816, -5.538, -5.879], [0.008, -0.031, -5.898], [-3.928, -5.558, -5.911], [-7.875, 0.022, -5.861], [-5.867, -4.132, -5.893], [-5.879, 1.371, -5.87], [-1.988, -4.156, -5.872], [-1.918, 1.381, -5.891], [-9.81, -4.165, -5.921], [-5.881, -8.317, -3.921], [-5.881, -2.772, -3.921], [-9.802, -2.772, -3.921], [-1.96, -2.772, -3.921], [-5.881, 2.772, -3.921], [-3.921, -1.386, -3.921], [-7.841, -6.931, -3.921], [-7.841, 4.158, -3.921], [-3.921, -6.931, -3.921], [-7.841, -1.386, -3.921], [-3.921, -5.545, -1.96], [-3.921, 0.0, -1.96], [-7.841, 0.0, -1.96], [-11.762, -5.545, -1.96], [-7.841, -5.545, -1.96], [-1.96, 1.386, -1.96], [-5.881, -4.158, -1.96], [-9.802, -4.158, -1.96], [-1.96, -4.158, -1.96], [-5.881, 1.386, -1.96], [-1.96, -2.772, 0.0], [-5.881, -8.317, 0.0], [-5.881, 2.772, 0.0], [-9.802, -2.772, 0.0], [-5.881, -2.772, 0.0], [-3.921, -6.931, 0.0], [-3.921, -1.386, 0.0], [-7.841, -1.386, 0.0], [-7.841, 4.158, 0.0], [-7.841, -6.931, 0.0], [-11.762, -5.545, 1.96], [-3.921, -5.545, 1.96], [-7.841, -5.545, 1.96], [-7.841, 0.0, 1.96], [-3.921, 0.0, 1.96], [-1.96, -4.158, 1.96], [-1.96, 1.386, 1.96], [-5.881, 1.386, 1.96], [-9.802, -4.158, 1.96], [-5.881, -4.158, 1.96], [-9.802, -2.772, 3.921], [-1.96, -2.772, 3.921], [-5.881, -2.772, 3.921], [-5.881, 2.772, 3.921], [-5.881, -8.317, 3.921], [-7.841, 4.158, 3.921], [-3.921, -6.931, 3.921], [-7.841, -6.931, 3.921], [-7.841, -1.386, 3.921], [-3.921, -1.386, 3.921], [-7.843, -0.012, 5.903], [-0.01, -0.004, 5.876], [-3.928, -0.0, 5.869], [-7.841, -5.548, 5.896], [-3.923, -5.541, 5.899], [-9.804, -4.162, 5.869], [-1.964, -4.163, 5.894], [-5.887, -4.147, 5.913], [-5.885, 1.387, 5.885], [-1.957, 1.386, 5.872], [-7.892, 4.114, 7.805], [-3.95, -1.402, 7.811], [-5.833, -8.277, 7.8], [-7.816, -6.942, 7.862], [-9.792, -2.775, 7.821], [-5.906, 2.786, 7.841], [-7.846, -1.372, 7.898], [-3.888, -6.884, 7.898], [-2.006, -2.813, 7.886], [-5.899, -2.805, 7.928], [-3.948, 0.147, 9.628], [-9.776, -4.317, 9.65], [-5.846, -9.679, 9.712], [-7.864, 5.49, 9.748], [-5.967, 1.428, 9.814], [-7.776, -5.628, 9.883], [-7.923, -0.014, 9.906], [-2.014, -4.101, 9.942], [-3.904, -5.6, 9.971], [-5.844, -4.134, 9.978], [-3.914, -0.885, 11.688], [-9.785, -3.22, 11.7], [-8.069, -1.494, 11.813], [-5.872, -8.558, 11.816], [-7.826, 4.358, 11.832], [-5.751, -2.512, 11.856], [-5.99, 2.695, 11.876], [-7.754, -6.981, 11.898], [-2.082, -2.614, 11.909], [-3.837, -7.082, 11.915], [-9.343, -5.985, 14.188], [-4.411, 1.726, 14.187], [-1.002, 0.654, 14.202], [-2.975, -4.921, 14.22], [-8.046, 2.821, 14.242], [-6.6, -3.83, 14.304], [-7.148, -0.428, 14.311], [-5.725, -7.087, 14.307], [-3.769, -1.687, 14.318], [-9.993, -2.542, 14.367], [-8.719, 0.946, 15.595], [-10.721, -4.515, 15.599], [-5.955, 3.214, 15.61], [-1.654, -1.234, 15.625], [-4.461, -3.527, 15.641], [-6.337, -8.973, 15.645], [-5.127, -0.109, 15.661], [-7.217, -5.66, 15.676], [-7.879, -2.313, 15.686], [-3.599, -6.71, 15.762], [-7.428, 4.658, 16.94], [-2.317, -3.14, 16.971], [-7.845, -7.553, 16.965], [-3.063, 0.221, 16.975], [-6.586, 1.349, 16.978], [-8.638, -4.219, 16.993], [-4.286, -8.64, 17.002], [-5.824, -2.008, 17.024], [-5.107, -5.332, 17.028], [-9.343, -0.853, 17.039], [-5.68, 3.873, 20.5], [-6.072, -8.323, 20.508], [-10.384, -3.884, 20.506], [-4.896, 0.548, 20.516], [-1.367, -0.561, 20.504], [-7.636, -1.664, 20.52], [-4.108, -2.776, 20.514], [-8.421, 1.656, 20.51], [-6.856, -4.993, 20.513], [-3.324, -6.1, 20.516], [-6.34, 2.004, 21.888], [-2.812, 0.894, 21.883], [-11.048, -5.762, 21.871], [-5.555, -1.321, 21.895], [-2.028, -2.432, 21.885], [-8.302, -3.541, 21.883], [-4.771, -4.65, 21.886], [-9.081, -0.212, 21.894], [-7.52, -6.87, 21.877], [-3.989, -7.978, 21.88], [-8.963, -5.421, 23.244], [-5.431, -6.53, 23.248], [-9.744, -2.094, 23.253], [-4.256, 2.347, 23.253], [-4.648, -9.855, 23.248], [-6.999, 0.128, 23.268], [-3.468, -0.981, 23.258], [-7.784, 3.454, 23.252], [-6.215, -3.203, 23.254], [-2.685, -4.309, 23.259]]}, "structure_relaxed_in_r2scan": {"lattice_angstrom": [[-7.841, 5.545, 0.0], [-3.921, -11.089, 0.0], [0.989, -3.018, 43.64]], "species": ["Y", "Y", "Y", "Y", "Y", "Y", "Y", "Y", "Y", "Y", "C", "C", "C", "C", "C", "C", "C", "C", "C", "C", "Y", "Y", "Y", "Y", "Y", "Y", "Y", "Y", "Y", "Y", "Si", "Si", "Ge", "Si", "Ge", "Si", "Ge", "Ge", "Si", "Ge", "Y", "Ge", "Si", "Si", "Ge", "Ge", "Si", "Ge", "Ge", "Si", "Si", "Si", "Si", "Ge", "Ge", "Si", "Si", "Ge", "Ge", "Si", "Ge", "Si", "Si", "Si", "Si", "Si", "Ge", "Ge", "Ge", "Ge", "Ge", "Si", "Si", "Si", "Si", "Si", "Ge", "Ge", "Ge", "Ge", "Ge", "Si", "Si", "Si", "Si", "Si", "Ge", "Ge", "Ge", "Ge", "Ge", "Si", "Si", "Si", "Si", "Si", "Ge", "Ge", "Ge", "Ge", "Ge", "Si", "Si", "Si", "Si", "Si", "Ge", "Ge", "Ge", "Ge", "Ge", "Si", "Si", "Si", "Si", "Si", "Ge", "Ge", "Ge", "Ge", "Ge", "Si", "Si", "Si", "Si", "Si", "Ge", "Ge", "Ge", "Ge", "Ge", "Ge", "Ge", "Si", "Ge", "Si", "Si", "Ge", "Ge", "Si", "Si", "Si", "Ge", "Ge", "Si", "Ge", "Si", "Si", "Ge", "Si", "Ge", "Ge", "Si", "Ge", "Si", "Ge", "Si", "Si", "Ge", "Si", "Ge", "Y", "Y", "Y", "Y", "Y", "Y", "Y", "Y", "Y", "Y", "C", "C", "C", "C", "C", "C", "C", "C", "C", "C", "Y", "Y", "Y", "Y", "Y", "Y", "Y", "Y", "Y", "Y", "Y", "Y", "Y", "Y", "Y", "Y", "Y", "Y", "Y", "Y", "C", "C", "C", "C", "C", "C", "C", "C", "C", "C", "Y", "Y", "Y", "Y", "Y", "Y", "Y", "Y", "Y", "Y"], "cartesian_positions_angstrom": [[-8.57, -3.87, -17.012], [-4.321, -8.323, -16.99], [-9.364, -0.514, -16.991], [-5.017, -4.948, -16.941], [-5.816, -1.631, -16.938], [-7.8, -7.168, -16.952], [-3.142, 0.564, -16.902], [-6.641, 1.709, -16.927], [-7.441, 5.027, -16.946], [-2.316, -2.728, -16.878], [-6.492, -3.532, -15.719], [-10.083, -2.457, -15.718], [-7.316, -0.208, -15.665], [-9.248, -5.718, -15.685], [-5.722, -6.872, -15.626], [-3.799, -1.335, -15.589], [-2.936, -4.658, -15.572], [-5.013, -10.182, -15.624], [-4.568, 2.003, -15.585], [-8.087, 3.134, -15.598], [-3.602, -6.555, -14.346], [-8.004, -2.118, -14.346], [-7.084, -5.279, -14.24], [-6.444, -8.652, -14.202], [-5.306, 0.191, -14.15], [-5.961, 3.588, -14.295], [-10.733, -4.26, -14.223], [-8.689, 1.263, -14.188], [-1.681, -0.897, -14.185], [-4.353, -3.153, -14.109], [-8.762, -4.116, -12.063], [-4.566, -8.639, -11.925], [-7.622, -0.64, -12.016], [-5.78, 2.448, -11.795], [-5.056, -6.221, -11.918], [-2.041, -2.743, -11.88], [-7.656, 4.131, -11.883], [-3.876, -1.187, -11.908], [-6.598, -2.979, -11.914], [-7.899, -6.638, -11.792], [-10.097, -1.743, -10.846], [-5.716, -9.686, -9.978], [-3.826, 0.023, -9.88], [-7.847, 5.347, -9.82], [-2.011, -4.057, -9.87], [-9.778, -4.437, -9.758], [-4.14, -5.327, -9.814], [-5.768, 1.416, -9.681], [-6.079, -3.959, -9.745], [-7.806, 0.166, -9.794], [-7.776, -5.656, -9.609], [-5.811, -8.407, -7.9], [-9.818, -2.77, -7.905], [-3.964, -6.883, -7.907], [-3.874, -1.311, -7.87], [-1.998, -2.794, -7.819], [-5.848, 2.777, -7.75], [-7.884, -1.321, -7.874], [-7.85, 4.084, -7.81], [-5.889, -2.629, -7.806], [-7.758, -7.037, -7.721], [-3.897, 0.007, -5.874], [-7.81, -5.535, -5.872], [-0.002, -0.029, -5.889], [-3.927, -5.54, -5.892], [-7.877, 0.015, -5.872], [-5.875, -4.12, -5.902], [-5.879, 1.354, -5.852], [-1.986, -4.158, -5.866], [-1.928, 1.377, -5.883], [-9.808, -4.174, -5.908], [-5.881, -8.317, -3.921], [-5.881, -2.772, -3.921], [-9.802, -2.772, -3.921], [-1.96, -2.772, -3.921], [-5.881, 2.772, -3.921], [-3.921, -1.386, -3.921], [-7.841, -6.931, -3.921], [-7.841, 4.158, -3.921], [-3.921, -6.931, -3.921], [-7.841, -1.386, -3.921], [-3.921, -5.545, -1.96], [-3.921, 0.0, -1.96], [-7.841, 0.0, -1.96], [-11.762, -5.545, -1.96], [-7.841, -5.545, -1.96], [-1.96, 1.386, -1.96], [-5.881, -4.158, -1.96], [-9.802, -4.158, -1.96], [-1.96, -4.158, -1.96], [-5.881, 1.386, -1.96], [-1.96, -2.772, 0.0], [-5.881, -8.317, 0.0], [-5.881, 2.772, 0.0], [-9.802, -2.772, 0.0], [-5.881, -2.772, 0.0], [-3.921, -6.931, 0.0], [-3.921, -1.386, 0.0], [-7.841, -1.386, 0.0], [-7.841, 4.158, 0.0], [-7.841, -6.931, 0.0], [-11.762, -5.545, 1.96], [-3.921, -5.545, 1.96], [-7.841, -5.545, 1.96], [-7.841, 0.0, 1.96], [-3.921, 0.0, 1.96], [-1.96, -4.158, 1.96], [-1.96, 1.386, 1.96], [-5.881, 1.386, 1.96], [-9.802, -4.158, 1.96], [-5.881, -4.158, 1.96], [-9.802, -2.772, 3.921], [-1.96, -2.772, 3.921], [-5.881, -2.772, 3.921], [-5.881, 2.772, 3.921], [-5.881, -8.317, 3.921], [-7.841, 4.158, 3.921], [-3.921, -6.931, 3.921], [-7.841, -6.931, 3.921], [-7.841, -1.386, 3.921], [-3.921, -1.386, 3.921], [-7.835, -0.009, 5.902], [-0.007, 0.001, 5.872], [-3.92, -0.001, 5.868], [-7.838, -5.545, 5.894], [-3.913, -5.538, 5.893], [-9.802, -4.16, 5.87], [-1.959, -4.164, 5.89], [-5.881, -4.151, 5.906], [-5.878, 1.387, 5.885], [-1.956, 1.389, 5.874], [-7.88, 4.118, 7.796], [-3.934, -1.397, 7.811], [-5.83, -8.266, 7.799], [-7.813, -6.935, 7.863], [-9.783, -2.772, 7.821], [-5.9, 2.788, 7.84], [-7.837, -1.372, 7.896], [-3.88, -6.887, 7.882], [-1.989, -2.809, 7.876], [-5.885, -2.793, 7.909], [-3.925, 0.159, 9.618], [-9.782, -4.3, 9.657], [-5.83, -9.666, 9.709], [-7.856, 5.502, 9.721], [-5.948, 1.429, 9.813], [-7.775, -5.598, 9.868], [-7.896, -0.024, 9.909], [-1.982, -4.093, 9.943], [-3.884, -5.585, 9.939], [-5.826, -4.123, 9.955], [-3.888, -0.872, 11.675], [-9.794, -3.196, 11.703], [-8.036, -1.512, 11.838], [-5.864, -8.536, 11.818], [-7.809, 4.39, 11.819], [-5.672, -2.537, 11.848], [-5.99, 2.722, 11.864], [-7.743, -6.972, 11.88], [-2.047, -2.602, 11.905], [-3.829, -7.047, 11.907], [-9.314, -5.919, 14.145], [-4.356, 1.773, 14.131], [-0.934, 0.73, 14.176], [-2.961, -4.853, 14.197], [-8.017, 2.881, 14.227], [-6.565, -3.723, 14.32], [-7.123, -0.373, 14.307], [-5.705, -7.008, 14.291], [-3.71, -1.621, 14.319], [-9.948, -2.458, 14.368], [-8.66, 1.025, 15.584], [-10.669, -4.412, 15.585], [-5.914, 3.325, 15.589], [-1.598, -1.149, 15.608], [-4.404, -3.432, 15.649], [-6.282, -8.881, 15.626], [-5.066, -0.014, 15.639], [-7.157, -5.559, 15.678], [-7.834, -2.219, 15.705], [-3.565, -6.614, 15.751], [-7.376, 4.748, 16.912], [-2.273, -3.057, 16.955], [-7.805, -7.471, 16.926], [-3.01, 0.314, 16.947], [-6.55, 1.438, 16.943], [-8.603, -4.137, 16.982], [-4.243, -8.544, 16.982], [-5.773, -1.914, 17.017], [-5.074, -5.241, 17.014], [-9.314, -0.764, 17.026], [-5.724, 3.79, 20.456], [-6.119, -8.409, 20.462], [-10.433, -3.97, 20.468], [-4.945, 0.459, 20.459], [-1.413, -0.649, 20.457], [-7.69, -1.757, 20.476], [-4.157, -2.866, 20.472], [-8.468, 1.568, 20.46], [-6.906, -5.08, 20.472], [-3.375, -6.189, 20.478], [-6.389, 1.916, 21.819], [-2.86, 0.806, 21.816], [-11.098, -5.851, 21.813], [-5.604, -1.409, 21.832], [-2.079, -2.522, 21.823], [-8.35, -3.632, 21.828], [-4.822, -4.74, 21.831], [-9.131, -0.301, 21.836], [-7.562, -6.959, 21.819], [-4.033, -8.065, 21.827], [-9.013, -5.5, 23.181], [-5.482, -6.606, 23.187], [-9.794, -2.168, 23.193], [-4.307, 2.265, 23.178], [-4.699, -9.93, 23.18], [-7.045, 0.052, 23.187], [-3.515, -1.058, 23.183], [-7.832, 3.374, 23.175], [-6.264, -3.278, 23.19], [-2.734, -4.386, 23.187]]}}], "notes_on_the_results": {"notes": ["at hole barriers under 0.13 eV the Fermi level is inside r²SCAN's own valence band, whose holes may hold the barrier up", "a negative interface energy may mean that the two crystals gain by reacting, or may come from where a free chemical potential was put in its range. The barrier is that of the arrangements found, and another search could give a different one"]}, "run_times": ["structure search with the learned potential PET-MAD, 3 runs (208 to 221 atoms): 559 to 776 s each on 16 vCPUs (AMD EPYC, Intel Xeon).", "r²SCAN relaxation in our DFT code, 2 runs (221 atoms): 748 to 1,193 s each on 60 vCPUs (AMD EPYC, Intel Xeon).", "r²SCAN single point in our DFT code (221 atoms): 360 s on 60 vCPUs (AMD EPYC).", "r²SCAN single point in our DFT code (221 atoms): 153 s on 60 vCPUs (AMD EPYC)."]}